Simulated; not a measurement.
{"formula": "CH4FMgNa3O7P2", "space_group": "P2_1/m", "property": "effective masses", "method": {"name": "r²SCAN+rVV10 without spin–orbit coupling or phonons, as the bare bands' conductivity masses, averaged over each edge's carriers at 300 K", "program": "The DFT code and BoltzTraP2 26.3.1", "known_error": "We have no test on bands as narrow as its holes', whose masses depend strongly on the functional, and whose real carriers often hop as small polarons, while in our tests the electrons' masses of 12 semiconductors were 8% off HSE06's."}, "notes": ["A carrier's mass is the harmonic mean over directions.", "The distance to the next band is the least at one k-point, among the states within 0.1 eV of the edge.", "Values are capped at 50 mₑ. A heavier mass is only rough, and the interpolation's noise can make it far too light.", "The remaining notes are on the crystal's structure and ground state.", "The gap in r²SCAN+rVV10 is typically 20 to 30% too narrow, by our tests."], "values": {"electron_mass_mₑ": 0.53, "electron_masses_by_direction_mₑ": {"along b": 0.48, "at 9° from the normal to the bc plane": 0.56, "at 9° from c": 0.57}, "electron_density_of_states_mass_mₑ": 0.53, "effective_density_of_conduction_states_at_300_K_per_cm3": 9.7e+18, "conduction_bottom_at": "Γ", "distance_to_the_next_conduction_band_eV": 1.94, "hole_mass_mₑ": 11, "hole_masses_by_direction_mₑ": {"along b": 3.9, "at 20° from c": "over 50", "at 20° from the normal to the bc plane": "over 50"}, "hole_density_of_states_mass_mₑ": 11, "effective_density_of_valence_states_at_300_K_per_cm3": 9.5e+20, "valence_top_at": "Γ", "distance_to_the_next_valence_band_eV": 0.02}, "structure": {"cell": {"a": 7.908, "b": 7.092, "c": 8.043, "beta": 118.43}, "sites": [["Na", "2e", 0.3861, 0.25, 0.2584], ["Na", "4f", 0.2017, 0.012, 0.48], ["Mg", "2a", 0, 0, 0], ["H", "4f", 0.1179, 0.1415, 0.7262], ["H", "4f", 0.4789, 0.1264, 0.9246], ["C", "2e", 0.5674, 0.25, 0.9382], ["P", "2e", 0.6224, 0.25, 0.7438], ["P", "2e", 0.774, 0.25, 0.1728], ["O", "2e", 0.0965, 0.25, 0.6419], ["O", "2e", 0.4344, 0.25, 0.5595], ["O", "2e", 0.6935, 0.25, 0.3114], ["O", "4f", 0.1055, 0.5735, 0.8091], ["O", "4f", 0.2602, 0.5702, 0.2328], ["F", "2e", 0.1025, 0.25, 0.013]], "relaxed_in": "r²SCAN+rVV10", "starting_structure": "a measured one from the Crystallography Open Database"}, "ground_state": {"method": "r²SCAN+rVV10", "program": "dft", "energy_above_hull_meV_per_atom": 49, "magnetic_order": "none"}, "notes_on_the_results": {"notes": ["Holes, whose edge lies at Γ: 3.91 mₑ along b, 62 at 20° from c and 130 at 20° from the normal to the bc plane, with a harmonic mean of 10.7. Their density-of-states mass, with all bands and valleys, is 11.2 mₑ. At the edge's own wavevector, the next band lies 0.21 eV lower. Among the states within 0.1 eV of the edge, that vertical distance falls to about 0.02 eV."]}, "run_times": {"this_property": ["r²SCAN+rVV10 single point with band energies, 6 runs (38 atoms, 36 k-points): from 11 s (bands at 35 k-points) to 34 s (bands at 320 k-points) on 16 vCPUs (AMD EPYC), summing to 2.3 min.", "BoltzTraP2, band interpolation and Boltzmann transport (38 atoms, 7 bands, 518 irreducible k-points): 20 s on 4 vCPUs (AMD EPYC).", "Together these used 38 vCPU-minutes."]}}